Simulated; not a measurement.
{"formula": "SrClF", "space_group": "P4/nmm", "property": "the elastic constants, and the bulk, shear and Young's moduli", "method": {"name": "small strains, starting from the crystal as relaxed in PBEsol", "program": "our DFT code", "run_in": "PBEsol", "as_run": ["Our DFT code strained the relaxed crystal, in PBEsol."], "in_general": "The cell is strained slightly along each independent direction, its atoms are relaxed, and the elastic constants are read from the stresses, in the ground state's own method and magnetic order. The moduli are Hill's means for a dense polycrystal at 0 K. They say how a perfect crystal gives at first, and nothing of when it yields or breaks. Our DFT code, VASP or ABINIT gives the forces and stresses, and our own scripts fit the constants to them. Outside our DFT code they also relax the atoms, and they correct VASP's stress for its cutoff."}, "notes": ["Our DFT code strained the relaxed crystal, in PBEsol."], "values": {"bulk_modulus_in_GPa": 54, "shear_modulus_in_GPa": 27, "Young's_modulus_in_GPa": 69}, "structure": {"origin_choice": 2, "cell": {"a": 4.086, "c": 6.912}, "sites": [["Sr", "2c", 0.25, 0.25, 0.2013], ["Cl", "2c", 0.25, 0.25, 0.6436], ["F", "2a", 0.75, 0.25, 0]], "relaxed_in": "PBEsol", "starting_structure": "a measured one from the Crystallography Open Database"}, "notes_on_the_results": {"notes": ["Elastic constants in GPa (atoms relaxed under strains of about 1%, x along a and y in the plane of a and b): C₁₁ = 92.5, C₁₂ = 29.2, C₁₃ = 42.0, C₃₃ = 77.2, C₄₄ = 28.0, C₆₆ = 30.5.", "A polycrystal, by Hill's mean: bulk modulus 54.3 GPa, shear modulus 26.7 GPa, Young's modulus 68.8 GPa, Poisson's ratio 0.29."]}, "run_times": {"this_calculation": ["Our DFT code, PBEsol relaxation in a fixed cell for the elastic constants, 4 runs (6 atoms, 150 k-points): from 7 s to 8 s (both of those: 4 steps) on 4 vCPUs (Intel Xeon), summing to 30 s."]}}